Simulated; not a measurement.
{"formula": "Ca2PbNpO6", "space_group": "R3", "property": "magnetic ground state among collinear orders", "method": {"name": "r²SCAN+U (U = 1 eV on Np)", "program": "dft", "known_error": "Our tests don't give its error for the magnetic order of a compound of Np or Pu, and it can choose the wrong order, or give one to a crystal that really has none."}, "notes": ["The moments are spins alone, and a site's is that within a sphere whose radius is about 0.4 of its atom's shortest bond.", "A label such as O1 counts that element's sites, in the structure's order.", "The values with spin–orbit coupling rest on a further run, with no atom moved and the spins started along c. All the others leave it out. A small change in an actinide's spin doesn't show that the coupling matters little.", "The moments on neptunium are the spins alone, without the orbital moment, which opposes the spin and is usually as large or larger. The real moments on neptunium, and their order, may be quite different, or they may vanish.", "With spin–orbit coupling a gap in r²SCAN+U is usually too narrow, so it needn't be nearer the real one than the gap without."], "caution": "Some of these results are doubtful; see the notes after them.", "values": {"magnetic_order": "antiferromagnetic", "kind_of_order_is_decided_in_this_method": true, "net_moment_μB_per_formula_unit": 0.0, "site_moments_μB": {"Np": [1.09, -1.09], "O1": [0.05, -0.05], "O2": [0.05, -0.05]}, "with_spin_orbit": {"sizes_of_spin_moments_μB": {"Np": 1.0}}, "without_it_on_the_same_k_points": {"sizes_of_spin_moments_μB": {"Np": 1.09}}, "list_of_orders": [{"order": "the ground state's order (spins opposed in 2/3 of the Np–Np pairs at 5.89 Å and 1/3 at 6.21 Å)", "energy_meV_per_magnetic_atom": -0.8}, {"order": "spins opposed in none of the Np–Np pairs at 5.89 Å and all at 6.21 Å", "energy_meV_per_magnetic_atom": -0.5}, {"order": "spins opposed in 2/3 of the Np–Np pairs at 5.89 Å and 2/3 at 6.21 Å", "energy_meV_per_magnetic_atom": 0.0}, {"order": "parallel spins", "energy_meV_per_magnetic_atom": 0}]}, "structure": {"cell": {"a": 5.889, "c": 15.576}, "sites": [["Ca", "3a", 0, 0, 0], ["Ca", "3a", 0, 0, 0.4852], ["Pb", "3a", 0, 0, 0.2144], ["Np", "3a", 0, 0, 0.6948], ["O", "9b", 0.0098, 0.7326, 0.6094], ["O", "9b", 0.0155, 0.3726, 0.4271]], "relaxed_in": "r²SCAN+U (U = 1 eV on Np)", "starting_structure": "a calculated one from the Alexandria database"}, "ground_state": {"method": "r²SCAN+U", "program": "dft", "energy_above_hull_meV_per_atom": 65}, "notes_on_the_results": {"notes": ["By their coarse meshes of k-points, the list's energies can be several meV off.", "The lowest orders that were compared lie within 1 meV per magnetic atom of each other, so in this method the crystal would order only below about 10 K, if at all, unless other pairs of spins couple more strongly.", "Spins are opposed in 2/3 of the Np–Np pairs at 5.89 Å and in 1/3 at 6.21 Å. The spins form alternating (101) layers, 4.8 Å apart.", "This is the lowest state found from five collinear starts. The list's distances and energies, per Np, are from rougher runs with fewer k-points, on the structure relaxed from parallel spins. With the full k-points, and relaxed only where that promised a gain, this state lies 0.8 meV per Np below parallel spins. Relaxing this order promised next to no gain, so its structure is the one to which the parallel start relaxed. The list leaves out the state without moments, which lies at +908.", "The electrons with a U may settle in several states, and this is the lowest that a search found in this cell."]}}